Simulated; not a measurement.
{"material": "amorphous SiO₂/largely crystalline HfO₂ with an oxide layer of 75% V and 25% Sr", "family": "dipole layers between amorphous silica and largely crystalline hafnia", "design": {"dopant": "V", "codopant": "Sr", "share": 25}, "added_cations_1e14_per_cm2": {"Sr": 1.81, "V": 5.44}, "method": "Learned potentials made this structure. NEP89 quenched the two films, and PET-MAD relaxed them, and then, with every mass set to 25 u, melted the middle of the stack at 5000 K, held it at 3200 K for 4.5 ps, cooled it to 1400 K in 9 ps and then to 100 K, and relaxed it. r²SCAN at 500 eV (PAW, Γ point, dipole correction) then relaxed it for up to 12 steps, towards 0.12 eV/Å. Atoms tagged 0 stayed where the potentials put them, and those tagged 2 moved as one body. The undoped stacks' and crystalline oxides' values were calculated beforehand in the DFT code, with the same PAW files. A threshold shift is the vacuum step of a blank, which is the same stack with a layer of HfO₂, less this stack's.", "check_against_measurements": "This method missed its check: for six elements, differences between mean shifts were 0.32 V off, where 0.25 was allowed and predicting no change gives 0.44. That supports a large change's direction, and not its size. The other quantities are unchecked. Measured with Sr alone, in other stacks: the most negative of five caps of unknown dose (Kirsch et al., Applied Physics Letters, 2008), whose shifts were 0.25 to 0.6 V in size (Sivasubramani et al., VLSI Symposium 2007). No measured shift was compared for V.", "limits": "There is no silicon channel, gate metal or fixed charge, and the layer was put at the interface by hand. The potentials have no explicit long-range electrostatics. PET-MAD's energies favour large dipoles more than r²SCAN's do, so it probably exaggerates differences between layers. The slab's free faces can set its gap. The melt's height is fixed by an assumed volume for each oxide, which the added thickness mostly repeats.", "note": "This is one small glass. Its step scatters from glass to glass by 0.6 to 1.2 V, depending on the layer, so only the mean of many is a prediction. A state's shares are as the DFT code divides it among the atoms, and another division would give other shares.", "zero_of_the_shifts": "The blank only adds HfO₂ to HfO₂, which should shift nothing, yet its vacuum step lies 0.26 ± 0.05 V from that of the stack with no layer, for an unknown cause. So the zero of these shifts is unsure by about that much, and those from the blank were mostly more negative than the measured ones.", "threshold_shift_of_all_cells_V": {"mean": -0.378, "standard_error": 0.071, "cells": 126, "mean_from_the_stack_with_no_layer": -0.111}, "r2SCAN": {"vacuum_step_hafnia_less_silica_eV": -2.034, "slab_gap_eV": 1.506, "highest_filled_state_shares": {"O": 0.94, "Si": 0.04, "Hf": 0.0, "V": 0.01, "Sr": 0.01}, "lowest_empty_state_shares": {"O": 0.22, "Si": 0.0, "Hf": 0.03, "V": 0.74, "Sr": 0.0}, "threshold_shift_V": 0.889, "largest_force_left_eV_per_angstrom": 0.18, "dopants": {"Sr": {"effective_coordination_number": 5.92, "oxygen_bond_angstrom": 2.602, "share_of_its_oxygens_on_Si": 0.36, "share_of_its_oxygens_on_Hf": 0.27}, "V": {"effective_coordination_number": 3.88, "oxygen_bond_angstrom": 1.719, "share_of_its_oxygens_on_Si": 0.13, "share_of_its_oxygens_on_Hf": 0.57}}, "Si_O_Si_bridges": 46, "oxygens_on_one_Si": 4, "O_O_bonds": 0}, "structure_from_the_learned_potentials": {"cell_angstrom": [10.5, 10.5, 30.0], "elements": "O O O O O O O O O Si O O Si Si O Si Si Si O O O O O O O Si O O O O O Si O O O O O O O O O O Si Si Si O Si O O O Si O O O Si Si O O Si Si Si O Si O Si Si O O Si O Si Si O Hf O O Hf Hf Hf O O Hf Hf O O O O Hf O O O O Hf Hf Hf Hf Hf O O O O Hf Hf O O O Hf O Hf O O O Hf Hf O O Hf O O Hf O Hf O O O Hf Hf O O O O O O Hf O O O O O O O O O O O O O O O V O O Sr V O O O O V V V Sr O O O V O O O", "tags": "0110111011010100010100100010011100100001110011011111110100010000010011112111221212211112112211111122211222221222112122222212122111112212221211111111111111111111111111111", "positions_angstrom": [[2.528, 2.356, 7.876], [2.68, 7.626, 11.008], [1.191, 9.514, 9.85], [9.384, 2.866, 5.604], [2.362, 2.826, 12.31], [10.316, 3.58, 11.929], [0.411, 3.75, 17.122], [5.701, 1.542, 8.262], [4.026, 2.469, 10.309], [3.459, 6.486, 11.844], [9.777, 0.232, 5.873], [3.332, 5.004, 11.175], [1.121, 2.605, 8.65], [9.564, 10.445, 12.394], [4.651, 5.591, 5.334], [5.046, 5.304, 8.488], [5.757, 1.38, 6.649], [10.05, 9.423, 9.792], [10.267, 6.33, 7.689], [7.741, 4.327, 11.965], [6.161, 8.542, 7.991], [0.676, 4.146, 8.494], [6.044, 8.686, 10.626], [8.3, 8.687, 6.322], [2.06, 7.514, 8.474], [2.782, 2.344, 6.258], [4.896, 0.939, 13.107], [6.246, 7.569, 5.548], [6.214, 5.723, 7.456], [9.396, 0.013, 10.769], [9.559, 7.952, 10.329], [9.251, 4.735, 11.543], [2.756, 3.814, 5.57], [6.211, 10.37, 6.174], [6.606, 2.223, 10.769], [10.495, 1.789, 7.809], [9.468, 9.701, 8.328], [2.093, 6.323, 6.165], [4.251, 1.66, 6.036], [3.868, 9.145, 9.254], [1.086, 2.097, 10.176], [4.97, 6.935, 12.244], [6.706, 8.83, 6.494], [8.045, 3.649, 6.19], [2.436, 8.495, 9.677], [7.094, 2.299, 13.462], [3.29, 5.213, 6.152], [7.668, 7.51, 12.291], [0.273, 1.069, 12.597], [4.85, 6.674, 9.362], [3.7, 3.445, 11.59], [5.674, 4.062, 9.259], [8.175, 0.052, 13.139], [9.767, 6.116, 12.266], [1.117, 7.121, 7.203], [6.643, 3.126, 12.168], [1.428, 1.684, 5.609], [7.371, 4.934, 5.362], [9.78, 4.975, 8.455], [0.883, 2.358, 11.775], [6.162, 5.963, 5.851], [6.855, 2.518, 6.213], [9.676, 9.382, 6.757], [8.59, 4.231, 7.63], [10.389, 1.69, 6.177], [5.252, 8.271, 9.285], [3.717, 4.89, 7.682], [0.492, 8.458, 6.512], [6.135, 8.097, 12.143], [9.241, 5.094, 9.959], [5.504, 2.48, 9.598], [9.253, 7.614, 11.897], [3.622, 9.141, 24.666], [3.682, 4.103, 18.983], [10.449, 2.871, 20.604], [7.091, 5.809, 21.014], [1.873, 2.74, 24.236], [1.873, 7.989, 24.234], [10.483, 4.316, 19.123], [7.124, 6.7, 24.602], [5.474, 0.439, 18.959], [3.622, 5.325, 23.136], [5.373, 7.988, 24.234], [3.729, 2.808, 20.693], [7.147, 3.01, 20.886], [9.983, 8.833, 12.732], [8.838, 5.649, 19.032], [0.126, 0.075, 23.135], [0.12, 8.102, 20.727], [1.315, 6.082, 18.633], [0.12, 3.89, 24.66], [5.372, 9.455, 22.846], [1.878, 1.824, 20.518], [5.433, 1.737, 20.559], [5.199, 6.946, 20.585], [10.196, 9.545, 19.236], [7.174, 4.409, 19.414], [7.058, 9.321, 17.586], [0.124, 6.701, 24.602], [3.624, 1.45, 24.608], [1.873, 4.204, 22.844], [1.258, 7.616, 17.181], [3.675, 9.682, 19.357], [8.875, 9.459, 22.842], [1.875, 1.478, 22.654], [8.876, 6.73, 22.648], [8.873, 2.738, 24.229], [0.124, 9.142, 24.66], [8.78, 1.74, 20.535], [7.12, 3.889, 24.655], [5.37, 1.476, 22.648], [7.124, 1.449, 24.599], [8.979, 6.894, 20.593], [1.781, 7.016, 20.413], [5.373, 6.727, 22.651], [5.851, 8.701, 20.022], [5.371, 2.739, 24.229], [8.872, 4.207, 22.841], [8.878, 1.479, 22.646], [0.122, 5.324, 23.134], [1.875, 6.726, 22.651], [7.123, 0.073, 23.133], [0.08, 0.363, 20.868], [3.623, 3.892, 24.662], [3.49, 8.092, 20.733], [7.122, 5.324, 23.134], [3.623, 0.074, 23.14], [0.155, 5.564, 20.95], [9.556, 10.434, 15.508], [5.554, 3.283, 18.902], [3.622, 5.563, 20.568], [3.805, 0.275, 21.082], [1.876, 9.453, 22.842], [8.874, 7.991, 24.23], [7.098, 0.419, 21.04], [3.623, 6.699, 24.606], [0.123, 1.45, 24.606], [5.37, 4.206, 22.84], [4.241, 8.143, 17.964], [7.123, 9.14, 24.659], [8.363, 8.63, 19.844], [2.455, 0.715, 19.025], [5.925, 6.1, 18.823], [2.962, 6.96, 15.856], [0.199, 0.562, 17.783], [3.987, 5.328, 17.398], [8.499, 0.436, 18.973], [2.183, 4.368, 15.036], [1.836, 3.531, 19.356], [1.739, 3.163, 16.238], [5.102, 3.664, 12.393], [0.527, 6.598, 15.411], [7.723, 8.65, 15.131], [2.02, 6.105, 14.8], [1.772, 8.675, 18.944], [6.028, 9.118, 13.362], [8.644, 3.138, 18.764], [2.509, 6.433, 13.183], [6.971, 9.776, 19.139], [4.986, 6.721, 17.346], [0.563, 0.198, 16.177], [8.041, 1.476, 16.746], [1.601, 9.36, 16.106], [6.042, 6.885, 16.112], [1.28, 1.679, 15.458], [6.352, 0.58, 13.665], [3.045, 2.933, 17.213], [9.999, 8.293, 17.637], [6.423, 0.415, 15.35]]}, "structure_after_r2SCAN": {"cell_angstrom": [10.5, 10.5, 30.0], "elements": "O O O O O O O O O Si O O Si Si O Si Si Si O O O O O O O Si O O O O O Si O O O O O O O O O O Si Si Si O Si O O O Si O O O Si Si O O Si Si Si O Si O Si Si O O Si O Si Si O Hf O O Hf Hf Hf O O Hf Hf O O O O Hf O O O O Hf Hf Hf Hf Hf O O O O Hf Hf O O O Hf O Hf O O O Hf Hf O O Hf O O Hf O Hf O O O Hf Hf O O O O O O Hf O O O O O O O O O O O O O O O V O O Sr V O O O O V V V Sr O O O V O O O", "tags": "0110111011010100010100100010011100100001110011011111110100010000010011112111221212211112112211111122211222221222112122222212122111112212221211111111111111111111111111111", "positions_angstrom": [[2.528, 2.356, 7.876], [2.69, 7.589, 11.034], [1.19, 9.485, 9.878], [9.384, 2.866, 5.604], [2.401, 2.875, 12.293], [10.323, 3.502, 11.934], [1.276, 3.43, 17.164], [5.701, 1.542, 8.262], [4.047, 2.452, 10.316], [3.548, 6.492, 11.85], [9.777, 0.232, 5.873], [3.48, 5.02, 11.144], [1.121, 2.605, 8.65], [9.746, 10.382, 12.461], [4.651, 5.591, 5.334], [5.046, 5.304, 8.488], [5.757, 1.38, 6.649], [10.048, 9.407, 9.797], [10.267, 6.33, 7.689], [7.766, 4.246, 11.992], [6.161, 8.542, 7.991], [0.676, 4.146, 8.494], [6.104, 8.711, 10.606], [8.3, 8.687, 6.322], [2.06, 7.514, 8.474], [2.782, 2.344, 6.258], [4.909, 0.97, 14.1], [6.246, 7.569, 5.548], [6.214, 5.723, 7.456], [9.408, -0.052, 10.85], [9.566, 7.913, 10.291], [9.267, 4.665, 11.541], [2.756, 3.814, 5.57], [6.211, 10.37, 6.174], [6.617, 2.18, 10.736], [10.495, 1.789, 7.809], [9.468, 9.701, 8.328], [2.093, 6.323, 6.165], [4.251, 1.66, 6.036], [3.875, 9.127, 9.296], [1.122, 2.083, 10.165], [5.032, 7.032, 12.271], [6.706, 8.83, 6.494], [8.045, 3.649, 6.19], [2.44, 8.467, 9.699], [7.119, 2.133, 13.379], [3.29, 5.213, 6.152], [7.73, 7.554, 12.305], [0.475, 0.994, 12.566], [4.873, 6.672, 9.379], [3.749, 3.456, 11.577], [5.675, 4.062, 9.263], [8.54, 0.052, 13.449], [9.766, 6.055, 12.255], [1.117, 7.121, 7.203], [6.671, 3.039, 12.147], [1.428, 1.684, 5.609], [7.371, 4.934, 5.362], [9.78, 4.975, 8.455], [0.95, 2.335, 11.76], [6.162, 5.963, 5.851], [6.855, 2.518, 6.213], [9.676, 9.382, 6.757], [8.59, 4.231, 7.63], [10.389, 1.69, 6.177], [5.27, 8.268, 9.292], [3.717, 4.89, 7.682], [0.492, 8.458, 6.512], [6.212, 8.174, 12.134], [9.237, 5.047, 9.966], [5.51, 2.478, 9.58], [9.309, 7.561, 11.858], [4.484, 8.887, 24.699], [4.514, 3.843, 18.991], [11.297, 2.613, 20.63], [7.946, 5.548, 21.041], [2.735, 2.486, 24.269], [2.735, 7.735, 24.267], [11.358, 4.036, 19.144], [7.987, 6.446, 24.636], [6.343, 0.186, 18.99], [4.484, 5.071, 23.168], [6.235, 7.734, 24.268], [4.587, 2.556, 20.714], [8.01, 2.751, 20.929], [10.114, 8.725, 12.698], [9.711, 5.364, 19.075], [0.988, -0.178, 23.168], [0.962, 7.832, 20.778], [2.273, 5.79, 18.708], [0.983, 3.637, 24.692], [6.234, 9.202, 22.879], [2.741, 1.542, 20.541], [6.287, 1.49, 20.584], [6.058, 6.668, 20.612], [11.049, 9.26, 19.27], [8.034, 4.132, 19.448], [7.905, 9.069, 17.616], [0.986, 6.448, 24.635], [4.486, 1.197, 24.641], [2.736, 3.951, 22.877], [2.243, 7.363, 17.279], [4.546, 9.403, 19.409], [9.737, 9.206, 22.875], [2.737, 1.224, 22.687], [9.738, 6.476, 22.681], [9.735, 2.484, 24.262], [0.986, 8.889, 24.693], [9.644, 1.471, 20.559], [7.982, 3.635, 24.688], [6.232, 1.223, 22.681], [7.986, 1.196, 24.632], [9.843, 6.621, 20.621], [2.649, 6.765, 20.483], [6.235, 6.474, 22.684], [6.655, 8.433, 19.999], [6.233, 2.485, 24.262], [9.734, 3.954, 22.874], [9.74, 1.226, 22.679], [0.984, 5.07, 23.167], [2.738, 6.473, 22.684], [7.985, -0.181, 23.166], [0.939, 0.108, 20.908], [4.485, 3.638, 24.695], [4.369, 7.827, 20.813], [7.984, 5.071, 23.167], [4.485, -0.18, 23.173], [1.024, 5.3, 20.988], [10.345, 10.087, 15.572], [6.4, 3.031, 18.949], [4.497, 5.298, 20.603], [4.662, 0.025, 21.117], [2.738, 9.199, 22.875], [9.736, 7.738, 24.264], [7.952, 0.145, 21.064], [4.485, 6.446, 24.639], [0.985, 1.196, 24.639], [6.232, 3.952, 22.873], [4.941, 7.802, 17.975], [7.986, 8.887, 24.692], [9.192, 8.349, 19.884], [3.333, 0.44, 19.058], [6.779, 5.847, 18.825], [3.748, 6.667, 15.788], [1.063, 0.277, 17.819], [4.875, 5.02, 17.353], [9.357, 0.16, 18.994], [2.96, 4.068, 15.033], [2.694, 3.234, 19.388], [2.574, 2.838, 16.238], [5.137, 3.565, 12.423], [1.285, 6.196, 15.733], [8.234, 8.6, 14.99], [2.668, 5.798, 14.878], [2.645, 8.427, 19.06], [6.16, 9.285, 13.289], [9.488, 2.852, 18.795], [2.674, 6.303, 13.222], [7.825, 9.51, 19.173], [5.816, 6.441, 17.355], [1.371, -0.133, 16.212], [8.87, 1.205, 16.767], [2.461, 9.069, 16.138], [6.802, 6.694, 16.081], [2.056, 1.352, 15.483], [6.439, 0.539, 13.99], [3.873, 2.656, 17.235], [10.949, 7.973, 17.758], [6.991, 0.28, 15.576]]}, "run_times": ["melt and quench of 2 cells with the learned potential PET-MAD, 64 runs (169 atoms): 2,301 to 7,429 s each on 4 vCPUs (AMD EPYC, Intel Xeon).", "r²SCAN relaxation, 128 runs (169 atoms): 111 to 795 s each on 16 vCPUs (AMD EPYC, Intel Xeon).", "HSE06 single point, 4 runs (169 atoms): 723 to 1,147 s each on 16 vCPUs (AMD EPYC, Intel Xeon)."]}